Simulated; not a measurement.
{"formula": "Cs2Sr3Cl8", "space_group": "C2/m", "property": "relaxed structure and formation energy", "method": {"name": "r²SCAN+rVV10", "program": "dft"}, "notes": ["A learned potential took the relaxation's first steps, and DFT finished it. No distortion of lower symmetry was looked for, except any that an order of spins or orbitals brings, so the crystal may be unstable against one.", "The hull is built from a list of measured and predicted phases of these elements, in the same method. Most of those were relaxed by a learned potential and then loosely by DFT, which in a few left the potential's cell as it was.", "A label such as Sr1 counts that element's sites, in the structure's order.", "The formation energy is relative to bcc Cs, fcc Sr (ferromagnetic in r²SCAN+rVV10, unlike the real metal; the moments lower that metal by about 8 meV per Sr atom) and Cl₂ molecules.", "Our list of phases has no other structure of this formula, so none was compared.", "The gap of a halide in r²SCAN+rVV10 is typically 25 to 35% too narrow, by our tests."], "values": {"formation_energy_eV_per_atom": -2.69, "energy_above_hull_meV_per_atom": 80, "cohesive_energy_eV_per_atom": 4.07, "band_gap_eV": 5.73, "gap_is_direct": false, "least_direct_gap_eV": 5.86, "density_g_per_cm3": 2.67, "volume_Å3_per_atom": 38.79, "magnetic_order": "none", "dimensions_of_bonding": 3, "is_polar": false, "nearest_neighbours_Å": {"Sr–Cl": 2.85, "Cs–Cl": 3.39}, "neighbours": {"Cs": "6 Cl at 3.39 to 3.52 Å [CsCl₆ trigonal prism]", "Sr1": "6 Cl (4 at 2.86 and 2 at 2.92 Å) [SrCl₆ octahedron, angles 82 to 98°]", "Sr2": "6 Cl (2 at 2.85, 2 at 2.87 and 2 at 2.97 Å) [SrCl₆ octahedron, angles 80 to 100°]", "Cl1": "3 Sr (1 at 2.92 and 2 at 2.97 Å) and 1 Cs at 3.52 Å", "Cl2": "2 Sr at 2.85 Å (96° apart) and 1 Cs at 3.41 Å", "Cl3": "2 Sr at 2.86 and 2.87 Å (100° apart) and 2 Cs at 3.39 and 3.51 Å"}, "lowest_mixture_of_other_formulas": [{"formula": "CsSr2Cl5", "space_group": "P2_1/c", "share_of_atoms": 0.923, "formation_energy_eV_per_atom": -2.806, "structure_is_by_analogy": true}, {"formula": "CsCl", "space_group": "Pm-3m", "share_of_atoms": 0.077, "formation_energy_eV_per_atom": -2.341, "structure_is_from": "the Materials Project"}], "energy_above_that_mixture_meV_per_atom": 80}, "structure": {"cell": {"a": 16.26, "b": 8.8, "c": 7.478, "beta": 109.51}, "sites": [["Cs", "4i", 0.2731, 0, 0.8355], ["Sr", "2a", 0, 0, 0], ["Sr", "4h", 0, 0.2586, 0.5], ["Cl", "4i", 0.0963, 0, 0.4068], ["Cl", "4i", 0.3877, 0, 0.5282], ["Cl", "8j", 0.1035, 0.2212, 0.8921]], "relaxed_in": "r²SCAN+rVV10", "before_relaxation": {"source": "a calculated one from the Alexandria database", "space_group": "C2/m", "cell": {"a": 16.698, "b": 8.919, "c": 7.612, "beta": 109.63}, "sites": [["Cs", "4i", 0.2742, 0, 0.8356], ["Sr", "2a", 0, 0, 0], ["Sr", "4h", 0, 0.2579, 0.5], ["Cl", "4i", 0.0942, 0, 0.4047], ["Cl", "4i", 0.3928, 0, 0.5391], ["Cl", "8j", 0.1025, 0.2193, 0.8898]]}}, "notes_on_the_results": {"notes": ["Through its 6 Cl, each Sr shares edges with 4 Sr. That count leaves out Cs.", "The relaxed crystal is itself among the listed phases, one from Alexandria.", "No moments survive from a start with parallel spins.", "The band gap is indirect, from the zone-boundary point k = (0.5, 0.5, −0.5) to Γ. The least direct gap lies at Γ. Here k is in the reciprocal axes of the conventional cell."], "on_the_method": {"known_error": "On compounds with a large volume per atom in our tests, it missed measured formation enthalpies by 0.06 eV per atom and volumes by 1.7% on average. Its competing phases and elements may have used any of our builds. Put on one zero, their energies agreed within 0.13 meV per atom in nine of ten, but about one magnetic run in fifty ended in another state."}}, "run_times": {"relaxation_and_ground_state": ["The learned potential PET-MAD, first guess at the structure, which DFT may not use (13 atoms): 13 s on 4 vCPUs (AMD EPYC).", "r²SCAN+rVV10 single point (13 atoms, 24 k-points, spin-polarised): 21 s on 4 vCPUs (Intel Xeon 6975P-C).", "r²SCAN+rVV10 relaxation (13 atoms, 24 k-points, 6 steps): 18 s on 4 vCPUs (Intel Xeon 6975P-C).", "r²SCAN+rVV10 relaxation (13 atoms, 84 k-points, 2 steps): 3 s on one H100 GPU.", "r²SCAN+rVV10 single point with band energies, 2 runs (13 atoms, 24 k-points): 23 s (bands at 28 k-points) and 33 s (bands at 65 k-points) on 4 vCPUs (Intel Xeon Platinum 8488C).", "Together these used 7.2 vCPU-minutes and 3 s of an H100."]}}